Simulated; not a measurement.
{"formula": "HgGa4As4Se", "space_group": "R3m", "property": "point defect", "of": {"defect": "O on As's site", "site": ["As", "3a", 0, 0, 0.0503]}, "method": {"name": "r²SCAN+rVV10 supercell at one k-point, searched from several starting structures in PBEsol, corrected for its size, and set against HSE06's band edges", "program": "VASP 6.6.1, with our DFT code for the band edges and the permittivity, and pydefect 0.10.1 for the correction"}, "notes": ["Charges from +1 to −1 were calculated, in a supercell of 70 atoms whose images lie 10.7 Å apart. There, at one mean-value k-point, away from Γ, VASP relaxed 13 defect structures with PBEsol, and then, with r²SCAN+rVV10, the best at each charge that the defect held. A relaxation stops, often at its first step in the second functional, once it is predicted to gain under 4 meV more in the first or 8 meV in the second, and that gain is counted. One that runs out of steps may have up to 50 meV left. The size correction (after Kumagai and Oba) uses a static permittivity of 14.7 to 15.8 by axis. Of three sites it is on the one that is lowest at a charge of +1, by 0.35 and 0.41 eV in PBEsol. Its other charges were started only there, and on another site its levels may differ. Of the four sites that As has, only three were calculated.", "O₂ is taken as no richer than at 1000 K and 1 bar, and all else is at 0 K.", "Only the nearest neighbours are listed, so longer bonds may be left out.", "The remaining notes are on the crystal's structure and ground state.", "Without spin–orbit coupling, a narrow gap in r²SCAN+rVV10 of a compound of Sb, Te, Hg or Tl can be too wide as well as too narrow.", "With spin–orbit coupling a gap in r²SCAN+rVV10 is usually too narrow, so it needn't be nearer the real one than the gap without."], "structure": {"cell": {"a": 4.026, "c": 50.365}, "sites": [["Hg", "3a", 0, 0, 0], ["Ga", "3a", 0, 0, 0.1949], ["Ga", "3a", 0, 0, 0.3992], ["Ga", "3a", 0, 0, 0.5925], ["Ga", "3a", 0, 0, 0.7971], ["As", "3a", 0, 0, 0.0503], ["As", "3a", 0, 0, 0.2436], ["As", "3a", 0, 0, 0.4479], ["As", "3a", 0, 0, 0.8457], ["Se", "3a", 0, 0, 0.6402]], "relaxed_in": "r²SCAN+rVV10", "starting_structure": "a calculated one, made by putting other elements into a structure from the Materials Project or the Crystallography Open Database and relaxing it with the learned potential PET-OMat"}, "values": {"host_band_gap_eV": 0.98, "stable_charges": [1, -1], "transition_levels": [{"charges": "+1/-1", "above_valence_band_eV": 0.54, "below_conduction_band_eV": 0.44}], "formation_energy_with_fermi_level_at_valence_band_top_eV": {"+1": 1.7, "-1": 2.78}, "formation_energy_with_fermi_level_in_mid_gap_eV": 2.2, "growth_for_these_energies": {"favours_the_defect": "most", "chemical_potentials_from_elements_at_0_K_eV": {"O": -2.99, "As": 0.0}, "in_equilibrium_with": ["the phases into which the crystal would decompose, in its place", "elemental As", "solid GaAs from the Materials Project", "solid Ga₂O₃ from the Materials Project"]}}, "ground_state": {"method": "r²SCAN+rVV10", "program": "our DFT code", "energy_above_hull_meV_per_atom": 17, "magnetic_order": "none"}, "notes_on_the_results": {"notes": ["Aligned by the mean electrostatic potential, HSE06's valence-band top lies 0.18 eV below r²SCAN+rVV10's, and its conduction-band bottom 0.26 eV above r²SCAN+rVV10's, whose gap is 0.55 eV with the supercell's settings. These values leave out spin–orbit coupling, which narrows the ground state's gap by 0.11 eV. Unless it is said below, a deep level stays put while those edges move, so its depth changes by that edge's shift.", "The level (+1/−1) takes more than one electron at once (negative U), and there the charge 0 lies 0.44 eV higher by a hydrogen-like estimate.", "At a charge of +1, it has 3 Ga at 2.00 to 2.02 Å, where As had 3 Ga at 2.45 Å and 1 Hg at 2.53 Å (of which 1 Hg is now 4.08 Å away), and lies 0.5 Å off the site, and one Hg atom has moved 1.0 Å away from the defect's site. At a charge of −1, it has 3 Ga at 1.94 to 2.14 Å, where As had 3 Ga at 2.45 Å and 1 Hg at 2.53 Å (of which 1 Hg is now 2.92 Å away), and lies 0.8 Å off the site, and one Hg atom has moved 1.1 Å off its site.", "These energies put the crystal 17 meV per atom above its competing phases of other formulas, which is within the functional's error, so it is taken as level with them, which narrows the chemical potentials' range or fixes them."], "on_the_method": {"known_error": "Twenty donors' levels were 0.15 eV from measured ones on average, but the seven deeper than 0.1 eV were 0.4 off and the worst 1.4; formation energies were 0.5 eV off for Schottky and Frenkel pairs, nearly all in halides, and a like calculation of neutral oxygen vacancies was 0.8 eV off."}}, "run_times": {"this_property": ["Our DFT code, r²SCAN single point, 2 runs (10 atoms): 11 s (49 k-points) and 15 s (196 k-points) on 4 vCPUs (AMD EPYC).", "Our DFT code, r²SCAN single point with band energies (10 atoms, 121 k-points, bands at 88 k-points): 20 s on 16 vCPUs (AMD EPYC).", "Our DFT code, r²SCAN single point with band energies (10 atoms, 121 k-points, bands at 3 k-points): 15 s on 4 vCPUs (AMD EPYC).", "Our DFT code, HSE06 single point (10 atoms, 100 k-points): 1.9 min on 16 vCPUs (AMD EPYC).", "Our DFT code, r²SCAN single point with band energies (10 atoms, 100 k-points, bands at 4 k-points): 12 s on 4 vCPUs (AMD EPYC).", "Our DFT code, r²SCAN DFPT Γ-point phonons, permittivity and Born charges with their ground state (10 atoms, 196 k-points, further k-points of its own for the field's response): 3.1 min on 16 vCPUs (AMD EPYC).", "pydefect, finite-size charge corrections, 15 runs: 2 to 4 s each on 4 vCPUs, summing to 35 s.", "Its runs, timed or not, include those on the perfect crystal, and any on an element, but not those behind its hull of competing phases."]}}